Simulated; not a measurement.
{"material": "amorphous HfO₂", "defect": "Gd in place of Hf", "method": "These results are calculated by density functional theory, in the hybrid HSE06 unless a key names another functional. The film is modelled by 6 periodic cells, with no surface, which were chosen from 12 for a low energy and a wide gap. First the learned potential PET-MAD-S 1.6 quenched them from the melt at about 70 K/ps, with springs to keep hot anions from pairing. r²SCAN then aged each by keeping whichever of over 100 local disturbances lowered it, and r²SCAN+rVV10 relaxed it to zero stress. Plain r²SCAN then relaxed its atoms once more. Each site is a random Hf atom of a cell. The film only relaxes about the defect, and isn't melted or annealed with it, so an impurity that was there during growth may be bonded otherwise. Our plane-wave PAW DFT code relaxed each charge at fixed volume and spin, first in r²SCAN (500 eV) from distorted starts and from the neighbouring charges' structures, and then in HSE06 (450 eV) from the best of those, at Γ. Spin–orbit coupling and zero-point motion are left out. Charged cells have Kumagai and Oba's correction, and vertical levels that of Gake et al., both in our own code, with the film's dielectric constants from perturbation theory in r²SCAN, at Γ in one to three of its cells.", "known_error": "In our tests, mostly on vacancies, H and main-group guests in oxides and nitrides, a site's thermodynamic level in HSE06 moved by 0.05 eV in VASP at the same structures (root mean square), by 0.2 in a cell four times as large, and by 0.2 with 60% more starts, which moved a mean of six sites by 0.1. Most hardly moved, and a few by 1 eV or more. Those starts moved HSE06's vertical levels by 0.4 eV, and formation energies in both HSE06 and r²SCAN by 0.2, apart from two sites in Si₃N₄. Where we compared them, HSE06's gaps of such cells lay from about 1.5 eV under measured ones (SiO₂ and AlN) to about 1 over (Nb₂O₅), so whether a level near an edge is in a real film's gap isn't settled.", "check_against_measurements": "In HSE06, eleven vertical levels in amorphous oxides were 0.9 eV from measured absorption, photoemission and detrapping energies (root mean square), which misses our bar of 0.6, though an absorption also has the attraction that these leave out. The error in a change was 1.2 eV, against 2.1 for predicting none. HSE06's thermodynamic levels in two silicate glasses failed against redox potentials in melts: under 80% of pairs were in order, and changes were worse than predicting none. A melt compensates each charge and these cells don't, and the errors follow the defect's charge, by about 1 eV for each unit.", "warnings": ["Where a relaxed state has an unpaired hole on the film's anions, its spin was only tried parallel to the 4f shell's."], "definitions": "A level is the Fermi level at which two relaxed charges are equal in energy, whatever barrier lies between them. A vertical level keeps the atoms of its first charge, and has no attraction between electron and hole. Each method's edges are its own highest filled and lowest empty levels of the same cell with nothing added. They can be tail states, and they and the film's own traps can lie on the miscoordinated atoms that a fast quench leaves. U is the level at which a charge gains an electron less that at which it loses one. It is given only at sites where every carrier is on or beside the defect, and the spin on the Gd changes in both steps with no bond between anions made or broken, so its mean needn't be the difference of the mean levels. A carrier counts as spread if under about half of it lies in a sphere of 15 atoms' volume. So small a cell can't hold a shallow, hydrogen-like state. A state with no unpaired electron is spin-restricted. Each method has its own state of each charge, which is the lowest that it found, except that one with a spread carrier has to be 0.7 eV lower to count, and one with a carrier trapped elsewhere 0.5 eV. Charges that weren't tried can be lower, as the film itself can trap further carriers. A bond is any contact within 0.45 Å of the covalent radii's sum that no third atom bridges at over 80°. Formation energies have the Fermi level at the method's own valence edge, and exchange atoms with hcp Gd and hcp Hf. They leave out what the glass itself gained, where undoing the defect shows a gain. If the Gd held all the change, its formal valence would be the charge plus 4.", "charges_tried": ["0", "−1"], "sites": 6, "levels": [{"charges": "0/−1", "above_valence_edge_in_hse06_ev": {"mean": 1.16, "standard_deviation": 0.19, "sites": 6}, "below_conduction_edge_in_hse06_ev": {"mean": 4.45, "standard_deviation": 0.18, "sites": 6}, "above_valence_edge_by_site_in_hse06_ev": [1.49, 0.94, 1.21, 1.07, 1.04, 1.24], "above_valence_edge_in_r2scan_ev": {"mean": 0.53, "standard_deviation": 0.2, "sites": 6}, "notes_on_hse06": ["At all 6 sites a carrier lies mainly on the film's atoms beyond the defect's first neighbours at charge 0, in a trap that the film has anyway or that the defect made."]}], "states_in_hse06": [{"charge": "0", "sites_by_where_its_carriers_lie": {"some trapped elsewhere in the film": 6}, "sites_where_it_is_the_lowest_of_the_charges_tried_somewhere_in_the_gap": 6, "sites_by_unpaired_electrons": {"8": 6}, "sites_by_element_with_most_spin": {"Gd": 6}, "spin_on_the_added_Gd_where_the_state_has_unpaired_electrons": {"mean": 6.97, "standard_deviation": 0.0, "sites": 6}, "bonds_of_the_added_Gd": {"O": {"mean_number": 7.0, "mean_length_angstrom": 2.34}}, "formation_energy_in_r2scan_ev": {"mean": 2.64, "standard_deviation": 0.39, "sites": 6}}, {"charge": "−1", "sites_by_where_its_carriers_lie": {"on or beside the defect": 6}, "sites_where_it_is_the_lowest_of_the_charges_tried_somewhere_in_the_gap": 6, "sites_by_unpaired_electrons": {"7": 6}, "sites_by_element_with_most_spin": {"Gd": 6}, "spin_on_the_added_Gd_where_the_state_has_unpaired_electrons": {"mean": 6.97, "standard_deviation": 0.01, "sites": 6}, "bonds_of_the_added_Gd": {"O": {"mean_number": 7.0, "mean_length_angstrom": 2.33}}, "formation_energy_in_r2scan_ev": {"mean": 3.18, "standard_deviation": 0.47, "sites": 6}}], "film": {"cells": 6, "atoms_in_a_cell": {"Hf": 36, "O": 72}, "atoms_of_all_its_cells_by_number_of_bonds_in_r2scan": {"Hf": {"5": 4, "6": 77, "7": 113, "8": 20, "9": 2}, "O": {"2": 9, "3": 265, "4": 152, "5": 6}}, "density_in_r2scan_rvv10_g_per_cm3": 9.64, "static_dielectric_constant_in_r2scan": 19.14, "electronic_dielectric_constant_in_r2scan": 4.52, "gap_in_hse06_ev": 5.62, "gap_in_r2scan_ev": 4.49, "cells_found_to_trap_one_hole_stably_with_nothing_added_in_hse06": "6 of 6", "level_of_that_hole_above_valence_edge_in_hse06_ev": {"mean": 1.0, "standard_deviation": 0.14, "sites": 6}, "cells_found_to_trap_one_electron_stably_with_nothing_added_in_hse06": "5 of 5", "level_of_that_electron_above_valence_edge_in_hse06_ev": {"mean": 5.04, "standard_deviation": 0.13, "sites": 5}}, "run_times": ["a batch of r²SCAN relaxations in our DFT code, 54 runs (108 atoms): 16 to 1,138 s each on 16 vCPUs (AMD EPYC).", "a batch of HSE06 relaxations in our DFT code, 24 runs (108 atoms): 60 to 1,399 s each on 16 vCPUs (AMD EPYC)."]}